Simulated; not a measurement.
{"formula": "Ba2Au7Sb", "space_group": "P-4m2", "property": "Mössbauer parameters", "of": {"nucleus": "121Sb"}, "method": {"name": "r²SCAN", "program": "dft", "known_error": "In our tests its isomer shifts missed 16 measured ones by 0.5 mm/s on average, and its quadrupole couplings missed 83 measured ones of various elements, three of them Sb's, by 10% in the median."}, "notes": ["The parameters are for atoms at rest. Velocities are for the γ ray of 37.13 keV. The coupling is eQVzz, for the ground level's tabulated quadrupole moment Q of −543 mb (Stone, IAEA, INDC(NDS)-0833, 2021).", "The isomer shift is against InSb, from the density at the nucleus by a straight line that is fitted to the measured shifts of 16 sites. In our tests that line put InSb itself at +0.47 mm/s, and not at zero. How well it ranks similar crystals hasn't been tested.", "Spin–orbit coupling is left out, which can move the gradients at and beside Au and Sb. In our tests it moved some heavy elements' by next to nothing, and Bi's in Bi₂Se₃ by over half."], "caution": "The crystal's structure or ground state is in some doubt; see the notes after the results.", "structure": {"cell": {"a": 4.543, "c": 12.01}, "sites": [["Ba", "2g", 0, 0.5, 0.2386], ["Au", "1a", 0, 0, 0], ["Au", "1b", 0.5, 0.5, 0], ["Au", "1c", 0.5, 0.5, 0.5], ["Au", "2g", 0, 0.5, 0.6406], ["Au", "2g", 0, 0.5, 0.8634], ["Sb", "1d", 0, 0, 0.5]], "relaxed_in": "r²SCAN", "starting_structure": "a calculated one from the Alexandria database"}, "values": {"sites": {"Sb": {"isomer_shift_mm_per_s": -1.21, "quadrupole_coupling_mm_per_s": 9.42, "Vzz_1e21_V_per_m2": -21.5, "asymmetry": 0, "Vzz_axis": "along c"}}}, "ground_state": {"method": "r²SCAN", "program": "dft", "energy_above_hull_meV_per_atom": 85, "magnetic_order": "none"}, "notes_on_the_results": {"notes": ["By Löwdin's projections, Sb's valence shell holds 1.76 s and 3.63 p electrons, of which the p orbital along the axis of Vzz holds 1.29 electrons, and the two across it 1.17 each on average. These counts move charge from anions to cations, so they compare only between sites with like neighbours, and to about 0.03 electron. In our tests an imbalance of under 0.2 electron followed the gradient poorly. In a few test crystals an s electron was worth about −19 mm/s of shift, and a p electron +1.", "The remaining notes are on the crystal's structure and ground state.", "Started from a learned potential's guess instead, DFT relaxes the crystal into another form, with space group P-4m2 and 25.32 Å³ per atom, which is 3 meV per atom lower."]}, "run_times": {"this_property": ["r²SCAN single point with electric field gradients, 2 runs (10 atoms): 18 s (1,620 k-points) and 22 s (768 k-points) on 16 vCPUs.", "r²SCAN single point (10 atoms, 384 k-points): 82 s on 4 vCPUs (Intel Xeon).", "Together these used 16 vCPU-minutes."]}}